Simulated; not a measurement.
{"formula": "MgAl2O4", "space_group": "Fd-3m", "property": "a dopant's or impurity's charge states, levels and formation energy", "of": {"defect": "Cd on Mg's site"}, "series": ["Guests on Mg's site in MgAl2O4 (Fd-3m)", "Cd on Mg's site in different crystals"], "results": {"r²SCAN": {"method": {"name": "r²SCAN supercell at one k-point, searched from several starting structures in PBEsol, corrected for its size, and set against HSE06's band edges, with the energies of the states that are stable or nearly so from a larger supercell of 182 atoms", "program": "VASP 6.6.1 for the supercells and the alignment of the band edges, and our DFT code for the host's permittivities, gap in HSE06 and competing phases, with our own scripts for the search, the relaxations and the size correction", "known_error": "As it's run here, against 16 measured levels of s and p elements on a site (12 in Si or Ge), this method was 0.09 eV off on average, or 7% of the gap (34% at worst), where guessing mid-gap is 31% off. That passed our mark. It gave no value for 2 more. The tests of the method as it's run here weren't blind: the calculation, and our rules for which values count, were refined after results on those cases had been seen, though nothing was fitted to them. Localised holes have come out as much as 0.8 eV too deep, which for Zn in Ga₂O₃ was 108% of the measured depth. Formation energies were checked only for 8 interstitial 3d metals in Si, and were 0.43 eV (16%) from measured ones on average, and mostly too low.", "formation_energies": "They are VASP's, all lowered by 0.19 eV, which is our DFT code's difference from it on single points at a charge of 0, each with its own elements. That is because VASP's PAW files here are lighter."}, "values": {"host_band_gap_in_HSE06_eV": 7.18, "stable_charges": [1, 0], "transition_levels": [{"charges": "+1/0", "rests_on": "the carrier's orbital in the distorted cell without it, which avoids self-interaction", "above_valence_band_eV": 0.88, "below_conduction_band_eV": 6.3, "kind": "hole localised at the defect"}], "formation_energy_with_fermi_level_at_valence_band_top_eV": {"+1": -0.51, "0": 0.37, "-1": 7.88}, "formation_energy_with_fermi_level_in_mid_gap_eV": 0.37, "growth_for_these_energies": {"favours_the_defect": "most", "chemical_potentials_from_elements_at_0_K_eV": {"Cd": 0.0, "Mg": -3.73}, "in_equilibrium_with": ["solid CdO from the Materials Project", "solid Al₂O₃ from the Materials Project"]}, "unpaired_electrons": {"+1": 1, "0": 0}}, "bader_charges": {"method": "Bader's partition of r²SCAN's density in our DFT code, on VASP's structures and spins, in units of e. They are usually much smaller than formal charges.", "by_the_cell's_charge": {"0": {"guest": 1.28, "atom_that_it_replaces": 1.75, "nearest_neighbours": [{"element": "O", "count": 4, "mean_charge": -1.63, "in_the_perfect_crystal": -1.73}]}}}, "second_code": {"method": "Our DFT code repeated the stable states in r²SCAN as single points on VASP's structures and spins, with its own PAW files and its own energies of the elements. It then searched each for a lower electronic state, with the spin free and the atoms held. The structures, the band edges, any change in a larger supercell and any hydrogen-like estimate are taken from the first calculation, so those aren't checked. For a localised carrier only the closed shell at its structure was repeated, since its energy is taken from that.", "levels_above_valence_band": {"(+1/0)": {"VASP_eV": 0.88, "dft_eV": 0.86, "difference_as_percent_of_the_gap": -0.2}}, "formation_energy_from_the_elements_in_mid_gap": {"VASP_eV": 4.28, "dft_eV": 4.09, "difference_as_percent": -4.5}, "search_by_charge": {"0": "It found no state more than 0.05 eV lower."}}}, "HSE06": {"method": {"name": "HSE06 supercell at one k-point, with the atoms relaxed from where r²SCAN left them after a search in PBEsol, and corrected for its size, with r²SCAN's changes of energy in a larger supercell of 182 atoms", "program": "Our DFT code, after the semilocal runs in VASP 6.6.1, with our own scripts for the search, the relaxations and the size correction", "known_error": "As it's run here, against 18 measured levels of s and p elements on a site (13 in Si or Ge), this method was 0.08 eV off on average, or 9% of the gap (36% at worst), and mostly too high, where guessing mid-gap is 32% off. That passed our mark. The tests of the method as it's run here weren't blind: the calculation, and our rules for which values count, were refined after results on those cases had been seen, though nothing was fitted to them. It usually binds a localised hole less deeply than the study in r²SCAN does."}, "values": {"stable_charges": null, "transition_levels": null}}, "DD-RSH-CAM": {"method": {"name": "DD-RSH-CAM supercell at one k-point, with the atoms relaxed from where r²SCAN left them after a search in PBEsol, and corrected for its size, with r²SCAN's changes of energy in a larger supercell of 182 atoms", "program": "Our DFT code, after the semilocal runs in VASP 6.6.1, with our own scripts for the search, the relaxations and the size correction", "known_error": "As it's run here, against 16 measured levels of s and p elements on a site (13 in Si or Ge), this method was 0.10 eV off on average, or 10% of the gap (42% at worst), and mostly too high, where guessing mid-gap is 31% off. That passed our mark. It gave no value for 2 more. The tests of the method as it's run here weren't blind: the calculation, and our rules for which values count, were refined after results on those cases had been seen, though nothing was fitted to them. Localised holes have come out over 1 eV too deep, which for Li in MgO is over 150% of the measured depth."}, "values": {"host_band_gap_eV": 9.23, "stable_charges": [1, 0, -1], "transition_levels": [{"charges": "+1/0", "above_valence_band_eV": 1.5, "below_conduction_band_eV": 7.74}, {"charges": "0/-1", "above_valence_band_eV": 9.05, "below_conduction_band_eV": 0.19}], "capture_of_a_carrier": {"charge_before": 1, "captures": "electron", "zero_phonon_line_eV": 7.74, "relaxation_energy_eV": 1.35, "mean_phonon_energy_meV": 80, "huang_rhys_factor": 16.8, "classical_barrier_to_nonradiative_capture_eV": 7.56, "emission_peak_if_radiative_eV": 6.39, "emission_width_at_300_K_eV": 0.81}}}}, "agreement": "The functionals r²SCAN and DD-RSH-CAM agree that this defect can turn positive (a donor level), but not on whether it can also turn negative (an acceptor level): in r²SCAN it is stable at a charge of +1 and 0; in DD-RSH-CAM at +1, 0 and −1. A level counts here however deep it is, and needn't dope the crystal. The defect has no settled list of charges in HSE06. The one level that can be compared is (+1/0): r²SCAN and DD-RSH-CAM put it 12% and 16% of the way up their gaps, and differ by 4% of the gap. Levels that aren't settled in HSE06 are left out of this comparison, and may differ more. These results aren't independent: the hybrids start from r²SCAN's structures and spins, or from each other's, and try no other charge, and r²SCAN takes HSE06's band edges.", "formation_energy_from_the_elements_in_mid_gap": {"about": "The guest comes from its element at 0 K, and any atom that it replaces returns to its own, so no compound limits their chemical potentials. The Fermi level is in the middle of HSE06's gap, and each method has its own lowest charge there. The elements have r²SCAN's structures and magnetic orders in each method, but for weak moments and moves worth under 0.05 eV, and any change that r²SCAN found in a larger supercell is added in each. Unless it's noted otherwise, the r²SCAN and rev-vdW-DF2 values are VASP's, shifted by our DFT code's difference from it on single points in r²SCAN. The HSE06 value comes from the same code and supercells as its levels, with no dispersion forces. The rev-vdW-DF2 value comes from single points in VASP on r²SCAN's structures and spins, at each charge within 0.5 eV of the lowest in r²SCAN. HSE06's and rev-vdW-DF2's formation energies haven't been checked against measurements.", "r²SCAN": {"program": "VASP, shifted towards our DFT code", "charge": 0, "energy_eV": 4.09}, "HSE06": {"no_value": "It isn't settled in this method."}, "rev-vdW-DF2": {"program": "VASP, shifted towards our DFT code", "charge": 0, "energy_eV": 4.21}, "agreement": {"on_the_sign": "they agree", "spread_eV": 0.12, "spread_as_percent_of_the_mean_size": 3}}, "explaining_quantities": {"about": "These are for the first supercell, and the charges that came out stable, except those whose energy is only an estimate. Each functional relaxes from the last one's structure, and stops once it's predicted to gain under 8 meV more (16 in r²SCAN, after its first step), so distances may be a few hundredths of an Å off its own minimum, or still the last one's. One k-point can split bonds that should be equal, by as much as 6% for a soft centre in a narrow gap, and so a splitting of that size doesn't show a real distortion. A guest's move off its site may be false too. Orbitals are Kohn–Sham ones at the supercell's one k-point, which misses the band edges, and count from that functional's own valence-band top with no correction for the cell's charge, so they aren't transition levels. The nearest atoms needn't all be bonded.", "host_band_edges_on_r²SCAN's_structure_with_the_mean_potentials_aligned": {"r²SCAN": {"valence_band_top_eV": 0.0, "conduction_band_bottom_eV": 6.2}, "HSE06": {"valence_band_top_eV": -0.86, "conduction_band_bottom_eV": 6.32}}, "host_static_permittivity_in_r²SCAN_principal_values": [8.0, 8.0, 8.0], "r²SCAN": {"moments_and_shares": "within VASP's atomic spheres", "nearest_atoms_of_the_replaced_atom_Å": {"O": [1.94, 1.94, 1.94, 1.94]}, "by_charge": {"+1": {"nearest_atoms_Å": {"O": [2.05, 2.05, 2.05, 2.12]}, "guest_off_its_site_Å": 0.05, "largest_move_of_a_host_atom_Å": 0.14, "percent_of_the_trapped_carrier_on_the_guest": 13}, "0": {"no_atom_moved_in_this_functional": true, "nearest_atoms_Å": {"O": [2.07, 2.07, 2.07, 2.07]}, "guest_off_its_site_Å": 0.0, "largest_move_of_a_host_atom_Å": 0.13, "the_cell's_moment_μB": 0, "highest_filled_orbital": {"eV": 0.22, "percent_on_the_guest": 9}, "lowest_empty_orbital": {"eV": 6.56, "percent_on_the_guest": 21}}}}, "HSE06": {"moments_and_shares": "Hirshfeld's and Voronoi's, in our DFT code", "nearest_atoms_of_the_replaced_atom_Å": {"O": [1.94, 1.94, 1.94, 1.94]}, "by_charge": {"0": {"is_settled": false, "nearest_atoms_Å": {"O": [2.06, 2.06, 2.07, 2.07]}, "guest_off_its_site_Å": 0.0, "largest_move_of_a_host_atom_Å": 0.13, "the_cell's_moment_μB": 0, "highest_filled_orbital": {"eV": 0.2, "percent_on_the_guest": 6}, "lowest_empty_orbital": {"eV": 7.65, "percent_on_the_guest": 14}}}}, "DD-RSH-CAM": {"moments_and_shares": "Hirshfeld's and Voronoi's, in our DFT code", "nearest_atoms_of_the_replaced_atom_Å": {"O": [1.95, 1.95, 1.95, 1.95]}, "by_charge": {"+1": {"nearest_atoms_Å": {"O": [2.04, 2.04, 2.04, 2.21]}, "guest_off_its_site_Å": 0.12, "largest_move_of_a_host_atom_Å": 0.14, "the_cell's_moment_μB": 1, "moment_on_the_guest_μB": 0.06, "highest_filled_orbital": {"eV": 0.09, "percent_on_the_guest": 5}, "lowest_empty_orbital": {"eV": 3.85, "percent_on_the_guest": 10}}, "0": {"nearest_atoms_Å": {"O": [2.07, 2.07, 2.07, 2.07]}, "guest_off_its_site_Å": 0.0, "largest_move_of_a_host_atom_Å": 0.12, "the_cell's_moment_μB": 0, "highest_filled_orbital": {"eV": 0.17, "percent_on_the_guest": 5}, "lowest_empty_orbital": {"eV": 9.8, "percent_on_the_guest": 13}}, "-1": {"nearest_atoms_Å": {"O": [2.14, 2.14, 2.14, 2.14]}, "guest_off_its_site_Å": 0.01, "largest_move_of_a_host_atom_Å": 0.2, "the_cell's_moment_μB": 1, "moment_on_the_guest_μB": 0.3, "highest_filled_orbital": {"eV": 7.69, "percent_on_the_guest": 30}, "lowest_empty_orbital": {"eV": 9.89, "percent_on_the_guest": 11}}}}}, "structure": {"host": {"relaxed_in": "r²SCAN", "relaxed_by": "our DFT code", "origin_choice": 2, "cell": {"a": 8.085}, "sites": [["Mg", "8a", 0.125, 0.125, 0.125], ["Al", "16d", 0.5, 0.5, 0.5], ["O", "32e", 0.2636, 0.2636, 0.2636]], "starting_structure": "a measured one from the Crystallography Open Database"}, "defect_in_r²SCAN": {"supercell_vectors_Å": [[-8.085, -4.042, 4.042], [-4.042, 4.042, 8.085], [-4.042, 8.085, -4.042]], "the_16_nearest_atoms_from_the_guest_by_charge_Å": {"+1": [["O", -1.16, 1.23, -1.16], ["O", 1.24, -1.16, -1.15], ["O", -1.15, -1.16, 1.24], ["O", 1.23, 1.21, 1.23], ["O", -3.1, -0.87, -0.86], ["O", -0.86, -0.87, -3.1], ["O", -0.88, -3.12, -0.88], ["Al", -3.04, 1.05, -0.99], ["Al", -0.99, 1.05, -3.04], ["Al", -3.04, -1.0, 1.06], ["Al", 1.06, -1.0, -3.04], ["O", -3.1, 0.92, 0.93], ["O", 0.94, 0.92, -3.11], ["Al", -1.0, -3.05, 1.06], ["O", 0.91, -3.12, 0.91], ["Al", 1.06, -3.05, -1.0]], "0": [["O", 1.2, 1.2, 1.2], ["O", 1.2, -1.19, -1.2], ["O", -1.2, -1.19, 1.2], ["O", -1.2, 1.2, -1.2], ["O", 0.89, -3.13, 0.89], ["O", -0.89, -3.13, -0.9], ["O", -0.89, 0.89, 3.14], ["O", 3.14, 0.89, -0.89], ["Al", -1.02, -3.05, 1.03], ["Al", 1.03, -3.05, -1.03], ["Al", 3.06, 1.02, 1.03], ["Al", 1.03, 1.02, 3.06], ["Al", -1.02, -1.03, 3.06], ["Al", 3.06, -1.03, -1.02], ["Al", -3.06, 1.02, -1.02], ["Al", -1.02, 1.03, -3.06]]}}}, "notes": {"on all the methods": ["Charges from +2 to −2 were calculated, in a supercell of 84 atoms whose images lie 9.9 Å apart. There, at one mean-value k-point, away from Γ, VASP relaxed 26 defect structures with PBEsol, and then, with r²SCAN, the best at each charge that the defect held. A relaxation stops, often at its first step in the second functional, once it is predicted to gain under 4 meV more in the first or 8 meV in the second (16 after its first step), and that gain is counted. One that runs out of steps may have up to 50 meV left. The size correction (after Kumagai and Oba) uses a static permittivity of 8.0. Of the structures in PBEsol, 8 began from random distortions, at charges of 0 and −1. Where PBEsol left other forms near the best there, the lowest few were relaxed in r²SCAN too. Last, one in PBEsol began from the best structure of a nearby charge. That stage found no clearly lower state that is counted.", "An electron that might trap itself beside it wasn't sought.", "Every value leaves out spin–orbit coupling, which in r²SCAN hardly changes the host's gap.", "The host was relaxed with its symmetry kept. On a coarser k-mesh that both codes took, VASP's gap with the supercell's PAW files differs from our DFT code's in HSE06 by −0.018 eV (−0.3%), and in DD-RSH-CAM by −0.079 eV (−0.9%). The conduction-band bottom is set by our DFT code's gap, so depths below it from VASP's cells would change by as much against VASP's own.", "DD-RSH-CAM's share of exact exchange comes from the electronic permittivity in r²SCAN, and wasn't made self-consistent. Fitted to the screening in the random-phase approximation on r²SCAN's bands, its inverse range is 1.50 Å⁻¹.", "The search can still miss a lower structure. In 91 settled defects of a random sample, twelve further random starting structures at each charge that they held lowered the least energy at some Fermi level by over 0.1 eV in 11, in r²SCAN's first supercell. The median of those falls was 0.4 eV (17% of the gap), and the largest 1.9 eV. Counting unstable charges too, 27 of 424 states fell by over 0.1 eV. This record's values include no such further random structures.", "To scale any error here, 0.1 eV is 1.4% of this crystal's gap in HSE06. The tests and other runs of ours that the methods' notes cite mostly used earlier builds of the programs."], "on r²SCAN": ["Aligned by the mean electrostatic potential, HSE06's valence-band top lies 0.86 eV below r²SCAN's, and its conduction-band bottom 0.11 eV above r²SCAN's, whose gap is 6.20 eV with the supercell's settings. Unless it is said below, a deep level stays put while those edges move, so its depth changes by that edge's shift.", "With r²SCAN, VASP also relaxed the states that are stable or nearly so in a larger supercell, of 182 atoms whose images lie 12.8 Å apart, and corrected them likewise. That changed their energies by 0.00 eV at +1 with the hole trapped and −0.02 eV at 0. The results include those changes, while the structures and the relaxation that follows a capture are the first cell's. Any other charge takes the change of the nearest one that was repeated without a trapped carrier. Counting from the valence-band top, the first cell alone gave (+1/0) at 0.91 eV.", "At the level (+1/0) the hole is localised on a single O (one with 3 Al and 1 Cd neighbours). Its energy is taken from the orbital that it empties, in the distorted cell with that orbital filled, since r²SCAN would spread it out, and moves with the valence-band top from r²SCAN to HSE06. No negative state was found to be stable in the gap (though the crossing (0/−1) lies only 0.33 eV inside the conduction band).", "At a charge of 0, it has 4 O at 2.07 Å, where Mg had 4 O at 1.94 Å. At a charge of +1 the defect has the localised hole. 45% of its orbital is on one O, with 13% on one Cd and 17% in all on two more O nearby. The first O's 3 bonds to Al, of 1.88 Å, lengthen by 0.06 Å, and its bond to Cd, of 2.07 Å, lengthens by 0.05 Å.", "The following capture's numbers are only for information, and aren't settled, since the carrier is loosely trapped, and in an earlier test in GaN such a one's emission came out 0.8 eV too low, or 23% of its gap. At a charge of +1 the defect can capture an electron from the conduction-band bottom, which frees 6.30 eV. The atoms then move, by 1.0 amu^½ Å in mass-weighted distance, and give 0.87 eV to phonons, so the emission peaks at 5.43 eV. Of that relaxation, 0.43 eV is the correction for the cell's size, mostly for the ions' polarisation beyond it. The motion and its forces are only those within the cell. By the forces that set off that motion, the phonons' mean energy is 83 meV, and so the Huang–Rhys factor is 11. That makes the band 0.63 eV wide at half its height in the cold, and 0.66 eV at 300 K. The two states' parabolas cross 8.4 eV up, which is the classical barrier to capture without light. Any error in HSE06's gap passes into these energies.", "By this method a hole also traps itself in the perfect crystal, by 0.67 eV, so no more than the rest of its depth binds it to the defect.", "With the Fermi level at the valence-band top, the formation energy is 2.12 eV at a charge of +2 and 15.96 eV at −2. By these runs those charges are never stable, and in a larger cell the defect may not keep them.", "O₂ is taken as no richer than at 1000 K and 1 bar, and all else is at 0 K. With the Fermi level less than 0.51 eV above the valence-band top its energy is below zero, so it would form until it had pushed the Fermi level back.", "In GaN, two holes that spread as far over their neighbours as this one still came out about 0.2 eV too deep, or 6% of its gap, in the larger supercell. HSE06 often makes so wide a gap too narrow, by a few tenths of an eV or, in the widest, by over 2 eV, so levels may lie further from one edge or both than is given, and one just inside the true gap may be missed. The edges' error also passes into the formation energies of charged states, and of those with a shallow or localised carrier.", "The chemical potentials rest on energies at 0 K in r²SCAN, by our DFT code, of the elements, the host and any competing phases, each relaxed within its symmetry and searched for lower magnetic states in small cells. Those phases were picked from lists of known and predicted crystals by earlier calculations and learned potentials' estimates, so one may have been missed. Unmeasured cells that seem to be only the host with a little of the guest weren't counted.", "The formation energy depends only on the difference between the two chemical potentials, and other pairs may give the same.", "Only the nearest neighbours are listed, so longer bonds may be left out."], "on HSE06": ["Our DFT code then relaxed the perfect cell and six of the defect's structures in HSE06, on the same lattice. The perfect cell's atoms hardly moved. The valence-band top and the gap of 7.18 eV are HSE06's by our DFT code for the crystal's own cell, whose atoms were relaxed likewise, but on a k-mesh and with its symmetry kept. That hardly changed the gap.", "At each structure's end our DFT code searched for a lower electronic state, with the net spin free. The atoms were held in that search, so it can miss a state that is lower only once they have moved. For the states that count it found none more than 0.03 eV lower.", "With r²SCAN, VASP also relaxed the states that are stable or nearly so in a larger supercell, of 182 atoms whose images lie 12.8 Å apart, and corrected them likewise. That changed their energies by 0.00 eV at +1 and −0.02 eV at 0. HSE06 wasn't run in that cell, and its energies at those charges are given the same changes. Any other charge takes the change of the nearest one that was repeated without a trapped carrier. Where its own hole is spread and not trapped, that state takes the change of the one without it.", "Its levels in HSE06 aren't settled, since the study in r²SCAN, with self-interaction taken out, traps a hole on it, and the hybrid binds it less than that study does, and by under 0.6 eV if at all, starting from a structure from that study.", "Counting from the valence-band top, the study from r²SCAN's energies, in the same gap, has (+1/0) at 0.88 eV. That study's energy at a charge of +1 isn't plain r²SCAN's, whose self-interaction tends to spread a carrier. The trapped hole's energy is taken from its orbital, as calculated in the same structure without that carrier.", "These further numbers aren't settled. By HSE06's own states, at +2, +1, 0, −1 and −2, (+1/0) lies 0.21 eV above the valence-band top. The energy of so spread a hole depends on the cell. At its one k-point, the perfect crystal's highest filled level lies 0.01 eV below the valence-band top, and the hole gains up to 0.17 eV by exchange with itself."], "on DD-RSH-CAM": ["Our DFT code then relaxed the perfect cell and six of the defect's structures in DD-RSH-CAM, on the same lattice. The perfect cell's atoms moved by up to 0.01 Å, which gained 0.05 eV, and the defect's structures were given the same moves beforehand. The valence-band top and the gap of 9.24 eV are DD-RSH-CAM's by our DFT code for the crystal's own cell, whose atoms were relaxed likewise, but on a k-mesh and with its symmetry kept. That narrowed the gap by 0.02 eV. DD-RSH-CAM's share of exact exchange falls from 100% at short range to 34% at long range, which is the inverse of the crystal's electronic permittivity, and is half way between at 0.3 Å.", "At each structure's end our DFT code searched for a lower electronic state, with the net spin free. The atoms were held in that search, so it can miss a state that is lower only once they have moved. For the states that count it found none more than 0.03 eV lower.", "With r²SCAN, VASP also relaxed the states that are stable or nearly so in a larger supercell, of 182 atoms whose images lie 12.8 Å apart, and corrected them likewise. That changed their energies by 0.00 eV at +1 and −0.02 eV at 0. DD-RSH-CAM wasn't run in that cell, and its energies at those charges are given the same changes. Any other charge takes the change of the nearest one that was repeated without a trapped carrier. Where its own hole is spread and not trapped, that state takes the change of the one without it.", "As the Fermi level rises through the gap, the defect's charge goes from +1 to 0, then −1. (+1/0) lies 1.50 eV above the valence-band top and 7.74 eV below the conduction-band bottom. (0/−1) lies 9.05 eV above the valence-band top and 0.19 eV below the conduction-band bottom.", "Counting from the valence-band top, the study from r²SCAN's energies, in HSE06's gap of 7.2 eV, has (+1/0) at 0.88 eV. That puts (+1/0) 6.30 eV below HSE06's conduction-band bottom. That study's energy at a charge of +1 isn't plain r²SCAN's, whose self-interaction tends to spread a carrier. The trapped hole's energy is taken from its orbital, as calculated in the same structure without that carrier.", "At a charge of 0, it has 4 O at 2.07 Å, where Mg had 4 O at 1.95 Å. At a charge of +1, with one unpaired electron and 67% of the atoms' spin on one O, it has 4 O at 2.04 to 2.21 Å, where Mg had 4 O at 1.95 Å. At a charge of −1, with one unpaired electron, it has 4 O at 2.14 Å, where Mg had 4 O at 1.95 Å.", "At a charge of +2 it can rearrange, but the best such structure that was found misses being stable by 0.28 eV where it comes nearest: it has 4 O at 1.96 to 2.25 Å, where Mg had 4 O at 1.95 Å, and lies 0.7 Å off the site, and 2 O atoms have moved 0.9 Å off their sites, and two O have formed a bond of 1.47 Å.", "The defect's own relaxation in DD-RSH-CAM gained 0.17 eV at +2, 0.49 eV at +1, 0.01 eV at 0, 0.01 eV at −1 and 0.05 eV at −2. With self-interaction taken out, the study in r²SCAN traps a hole 0.88 eV from the valence-band top, at a charge of +1. Methods can differ by half an eV or more on such a carrier, even on one structure.", "At a charge of +1 the defect can capture an electron from the conduction-band bottom, which frees 7.74 eV. The atoms then move, by 1.7 amu^½ Å in mass-weighted distance, and give 1.35 eV to phonons, so the emission peaks at 6.39 eV. Of that relaxation, 0.44 eV is the correction for the cell's size, mostly for the ions' polarisation beyond it. The motion and its forces are only those within the cell. By the forces that set off that motion, the phonons' mean energy is 80 meV, and so the Huang–Rhys factor is 17. That makes the band 0.78 eV wide at half its height in the cold, and 0.81 eV at 300 K. The two states' parabolas cross 7.6 eV up, which is the classical barrier to capture without light. Any error in DD-RSH-CAM's gap passes into these energies. Stiff modes rule the phonons' mean energy, so the Huang–Rhys factor is a lower bound. This hybrid's light, as it's calculated here, wasn't checked against measurement.", "In our tests on oxides of Zn, Cd or main-group metals, DD-RSH-CAM's gap was usually wider than the measured one, in nine of them by 0.7 eV on average. So this gap may be too wide, and levels may lie nearer one edge or both than is given.", "The search can miss holes that are trapped on separate anions, and the hybrid was given a further start for them only where its notes say so, on one choice of atoms. So a state with several holes may lie lower than any here, by some tenths of an eV or more, which would move or add levels on the valence band's side.", "Only the nearest neighbours are listed, so longer bonds may be left out."]}, "run_times": ["HSE06 single point, with a search for lower states, in our DFT code (84 atoms): 163 s on 8 vCPUs (AMD EPYC).", "HSE06 relaxation, with a search for lower states, in our DFT code, 7 runs (84 atoms): 75 to 963 s each on 8 vCPUs (AMD EPYC, Intel Xeon).", "HSE06 band edges of the host in our DFT code (14 atoms): 12 s on 16 vCPUs (AMD EPYC).", "HSE06 relaxation of the host's own cell in our DFT code (14 atoms): 20 s on 8 vCPUs (AMD EPYC).", "HSE06 band edges of the host in our DFT code (14 atoms): 80 s on 8 vCPUs (Intel Xeon).", "DD-RSH-CAM single point, with a search for lower states, in our DFT code, 2 runs (84 atoms): 335 to 384 s each on 8 vCPUs (AMD EPYC, Intel Xeon).", "DD-RSH-CAM relaxation, with a search for lower states, in our DFT code, 7 runs (84 atoms): 305 to 2,356 s each on 8 vCPUs (AMD EPYC, Intel Xeon).", "DD-RSH-CAM band edges of the host in our DFT code (14 atoms): 18 s on 16 vCPUs (AMD EPYC).", "DD-RSH-CAM relaxation of the host's own cell in our DFT code (14 atoms): 108 s on 8 vCPUs (Intel Xeon).", "DD-RSH-CAM band edges of the host in our DFT code (14 atoms): 52 s on 8 vCPUs (AMD EPYC).", "r²SCAN single point, with a search for lower states, in our DFT code, 3 runs (84 atoms): 34 to 52 s each on 8 vCPUs (AMD EPYC).", "r²SCAN single point of a reference in our DFT code, 2 runs (2 atoms): 3 to 4 s each on 8 vCPUs (AMD EPYC)."]}